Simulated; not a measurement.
{"material": "amorphous Ta₇₇Ga₁₈Nb₅ oxide", "family": "optical oxide films and glasses", "design": {"base": "Ta", "second": "Nb", "second_percent": 5, "third": "Ga", "third_percent": 18, "fourth": null, "fourth_percent": 0}, "nominal_atomic_percent": {"Ga": 5.42, "Nb": 1.51, "O": 69.88, "Ta": 23.19}, "method": "The learned potential PET-MAD-S 1.6 cooled 6 melts of about 100 atoms (starting temperature 3800 to 4500 K) at 84 to 99 K/ps, with its pressure corrected to DFT's, to 45% of their starting temperature, and then to 300 K in a few ps. r²SCAN+rVV10 then relaxed each glass's atoms and volume at 0 K. Springs kept the hot anions from pairing. So fast a quench leaves more disorder than a real glass has, and the composition may really crystallise or unmix. VASP then calculated the cells in r²SCAN+rVV10 at one k-point, without spin. A cell counts as relaxed if no force is over 0.15 eV/Å. A learned potential proposes how the ions follow a strain or a field, and directions in which it slides are pinned. That can leave one cell's modulus a fifth too high. The moduli are Voigt's averages, an upper bound. Neighbours are counted within 1.32 times the cation's usual distance to its three nearest anions, and their means are over the cations. The mean bond length averages each kind of bond's median. The formation energy is from the elements' crystals and molecules, whose runs had their own cutoff and k-meshes, with no correction. The electrons' responses are plain r²SCAN's. The spectrum is of independent electrons on a finer mesh, with the empty bands raised by HSE06's shift. Tauc's line is fitted where α is 30,000 to 200,000 per cm, and no gap is given where it ends well below the cells' lowest transitions. The index is at 633 nm, from ε∞ in a finite field, with that spectrum's dispersion.", "check_against_measurements": {"summary": "Against measurements on dense films and bulk glasses of oxides and oxynitrides, this method's mean error, and its root-mean-square error in a change, were: density 1% low and 5% (45 cases); Young's modulus 18% low and 21% (29 cases); index 1% high and 3% (34 cases); dielectric constant κ 3% low and 37% (76 cases); Tauc gap 13% low and 23% (31 cases, and 1 with no value). Over amorphous materials of all sorts, they were 1% high and 2% for 50 bond lengths, and 1% high and 13% for 53 coordination numbers. No formation energy or thermal conductivity was compared.", "properties": {"density": {"bar": "met", "least_change_taken_as_resolved": "12%"}, "Young's modulus": {"bar": "missed, with an error in a change of 21% (23% among films), against a bar of 11% and 64% for predicting no change", "least_change_taken_as_resolved": "26%"}, "refractive index": {"bar": "missed, with an error in a change of 4.1% among films, against a bar of 3.5% and 19% for predicting no change", "least_change_taken_as_resolved": "7%"}, "dielectric constant κ": {"bar": "missed, with an error in a change of 37% (45% among films), against a bar of 15% and 90% for predicting no change", "least_change_taken_as_resolved": "57%"}, "Tauc gap": {"bar": "missed, with an error in a change of 23%, against a bar of 9% and 39% for predicting no change", "least_change_taken_as_resolved": "26%"}, "mean bond length": {"bar": "missed, with an error in a change of 2.7% among films, against a bar of 2% and 22% for predicting no change", "least_change_taken_as_resolved": "4%"}, "mean coordination number": {"bar": "missed, with an error in a change of 13% (15% among films), against a bar of 10% and 69% for predicting no change", "least_change_taken_as_resolved": "17%"}}}, "density_g_per_cm3": {"mean": 6.86, "standard_error": 0.06, "cells": 6}, "youngs_modulus_gpa": {"mean": 82.167, "standard_error": 3.52, "cells": 6}, "refractive_index": {"mean": 2.029, "standard_error": 0.014, "cells": 4}, "static_dielectric_constant": {"mean": 15.601, "standard_error": 0.901, "cells": 4}, "tauc_gap_ev": {"mean": 4.694, "standard_error": 0.042, "cells": 4}, "mean_coordination": {"mean": 5.417, "standard_error": 0.051, "cells": 6}, "mean_bond_length_angstrom": {"mean": 1.95, "standard_error": 0.006, "cells": 6}, "formation_energy_ev_per_atom": {"mean": -2.864, "standard_error": 0.007, "cells": 6}, "reuss_lower_bound_on_youngs_modulus_gpa": 67.868, "neighbours": {"Ga": {"O": {"number": 4.281, "median_distance_angstrom": 1.854}}, "Nb": {"O": {"number": 5.667, "median_distance_angstrom": 1.985}}, "O": {"Ga": {"number": 0.328, "median_distance_angstrom": 1.854}, "Nb": {"number": 0.122, "median_distance_angstrom": 1.985}, "Ta": {"number": 1.883, "median_distance_angstrom": 1.965}}, "Ta": {"O": {"number": 5.662, "median_distance_angstrom": 1.965}}}, "spectrum": {"note": "Near and below the gap it includes the defect states that so fast a quench leaves.", "photon_energy_ev": [3.7, 4.2, 4.7, 5.2, 5.7, 6.2, 6.7, 7.2, 7.7], "epsilon_2": [0.0, 0.0, 0.031, 0.619, 2.237, 3.833, 4.949, 5.267, 4.957]}, "notes_on_the_results": {"remarks": ["HSE06's highest filled and lowest empty levels at Γ, which may be a defect's, lie 4.79, 4.73, 4.51, 4.41 eV apart in the cells. It puts the six levels on each side of the gap 1.07 eV further apart, on average, than r²SCAN does.", "Tauc's line is fitted to the cells' mean r²SCAN spectrum of independent electrons, raised by that much, where α is 30,000 to 200,000 cm⁻¹. α first reaches 10,000 cm⁻¹ at 4.85 eV and 100,000 cm⁻¹ at 5.35 eV.", "The cells' own indices are 2.051, 2.048, 2.026, 1.989, and those cells' mean density is 6.865 g/cm³."]}, "run_times": ["melt and quench on the learned potential PET-MAD-S 1.6 (with VASP's single points, to correct its pressure), 6 runs (99 to 100 atoms): 6,770 to 7,978 s each on 4 vCPUs (AMD EPYC).", "r²SCAN+rVV10 relaxation in VASP, 6 runs (99 to 100 atoms): 528 to 2,370 s each on 16 vCPUs (AMD EPYC, Intel Xeon).", "r²SCAN response to a field in VASP, 4 runs (99 to 100 atoms): 1,554 to 4,529 s each on 16 vCPUs (AMD EPYC).", "r²SCAN response to a field in VASP (again, by damped steps, as the Born charges had missed their sum rule) (100 atoms): 4,582 s on 16 vCPUs (AMD EPYC).", "r²SCAN+rVV10 force constants in VASP, 4 runs (99 to 100 atoms): 988 to 1,763 s each on 16 vCPUs (AMD EPYC, Intel Xeon).", "r²SCAN+rVV10 elastic constants in VASP, 6 runs (99 to 100 atoms): 1,269 to 2,173 s each on 16 vCPUs (AMD EPYC).", "HSE06 levels in VASP, 4 runs (99 to 100 atoms): 153 to 599 s each on 16 vCPUs (AMD EPYC, Intel Xeon).", "r²SCAN optical spectrum in VASP, 4 runs (99 to 100 atoms): 547 to 1,072 s each on 16 vCPUs (AMD EPYC, Intel Xeon)."]}